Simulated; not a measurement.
{"formula": "MgCdO2", "space_group": "R3m", "property": "point defect", "of": {"defect": "O vacancy", "site": ["O", "3a", 0, 0, 0.8858]}, "method": {"name": "HSE06 supercell at one k-point, with the atoms held where r²SCAN left them after a search in PBEsol, and corrected for its size", "program": "VASP 6.6.1, with our DFT code for the band gap and the permittivities, and pydefect 0.10.1 for the correction", "known_error": "Seven anion vacancies' levels were 0.5 eV from measured ones on average."}, "notes": ["The remaining notes are on the crystal's structure and ground state.", "The gap of an oxide of Zn, Cd, In or tetravalent Sn in r²SCAN is often half the real one."], "caution": "Some of these results are doubtful; see the notes after them.", "values": {"host_band_gap_eV": 2.17, "stable_charges": [2, 1, 0], "further_charges_may_be_stable": true, "transition_levels": [{"charges": "+2/+1", "above_valence_band_eV": 0.79, "below_conduction_band_eV": 1.38}, {"charges": "+1/0", "above_valence_band_eV": 0.95, "below_conduction_band_eV": 1.22}]}, "structure": {"cell": {"a": 3.37, "c": 17.02}, "sites": [["Mg", "3a", 0, 0, 0], ["Cd", "3a", 0, 0, 0.4965], ["O", "3a", 0, 0, 0.3676], ["O", "3a", 0, 0, 0.8858]], "relaxed_in": "r²SCAN", "starting_structure": "a calculated one from the Alexandria database"}, "ground_state": {"method": "r²SCAN", "program": "our DFT code", "energy_above_hull_meV_per_atom": 153, "magnetic_order": "none"}, "notes_on_the_results": {"notes": ["Charges from +2 to 0 were calculated, in a supercell of 64 atoms whose images lie 9.6 Å apart. There, at one mean-value k-point, away from Γ, VASP relaxed eight defect structures with PBEsol, and then, with r²SCAN, the best at each charge that the defect held. A relaxation stops, often at its first step in the second functional, once it is predicted to gain under 4 meV more in the first or 8 meV in the second, and that gain is counted. One that runs out of steps may have up to 50 meV left. The size correction (after Kumagai and Oba) uses a static permittivity of 7.1 to 8.0 by axis. Of two sites it is on the one that is lowest at a charge of +2, by 1.14 eV in PBEsol. Its other charges were started only there, and on another site its levels may differ.", "VASP then ran HSE06 on three of the defect's structures and on the perfect cell, with the atoms held. Those are the states that were stable in r²SCAN or might become so, and the hybrid hasn't tested any other charge. The valence-band top is the perfect cell's highest level, moved by r²SCAN's step from its k-point to the true top, and the gap of 2.2 eV is HSE06's by our DFT code.", "As the Fermi level rises through the gap, the defect's charge goes from +2 to +1, then 0. (+2/+1) lies 0.79 eV above the valence-band top and 1.38 eV below the conduction-band bottom. (+1/0) lies 0.95 eV above the valence-band top and 1.22 eV below the conduction-band bottom. No negative state was found to be stable in the gap.", "Counting from the valence-band top, the study from r²SCAN's energies, in the same gap, has (+2/+1) at 0.75 eV; (+1/0) at 1.04 eV.", "At a charge of +2, its nearest Mg (at first 1.94 Å away) moves about 0.4 Å outwards, and its 3 nearest Cd (at first 2.17 Å away) move about 0.15 Å outwards. At a charge of +1, with one unpaired electron, its nearest Mg (at first 1.94 Å away) moves about 0.3 Å outwards, and its 3 nearest Cd (at first 2.17 Å away) move about 0.2 Å inwards. At a charge of 0, its nearest Mg (at first 1.94 Å away) moves about 0.15 Å outwards, and its 3 nearest Cd (at first 2.17 Å away) move about 0.3 Å inwards.", "No run was made at a negative charge, since the search stops where PBEsol shows no level of the defect's own for more electrons, so such a state isn't ruled out.", "The charge +1 is stable by only 0.08 eV, which is within this method's error, so it may not be stable at all.", "The remaining notes are on the crystal's structure and ground state.", "Another structure of this formula, one from OQMD in space group R-3m, lies 95 meV per atom below the crystal."]}, "run_times": {"this_property": ["Our DFT code, r²SCAN single point (4 atoms, 196 k-points): 5 s on 4 vCPUs (Intel Xeon).", "Our DFT code, HSE06 single point (4 atoms, 256 k-points): 11 s on 16 vCPUs (Intel Xeon).", "Our DFT code, r²SCAN single point with band energies (4 atoms, 432 k-points, bands at 4 k-points): 5 s on 4 vCPUs (Intel Xeon).", "Our DFT code, r²SCAN DFPT Γ-point phonons, permittivity and Born charges with their ground state (4 atoms, 500 k-points, further k-points of its own for the field's response): 18 s on 16 vCPUs (Intel Xeon).", "pydefect, finite-size charge corrections, 9 runs: 1 to 2 s each on 4 vCPUs, summing to 16 s.", "Its runs, timed or not, include those on the perfect crystal, and the semilocal search for the defect's structures."]}}